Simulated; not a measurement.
{"material": "amorphous Ta₅₈Hf₂₄Nb₁₈ oxide", "family": "optical oxide films and glasses", "design": {"base": "Ta", "second": "Hf", "second_percent": 24, "third": "Nb", "third_percent": 18, "fourth": null, "fourth_percent": 0}, "nominal_atomic_percent": {"Hf": 7.1, "Nb": 5.33, "O": 70.41, "Ta": 17.16}, "method": "One cell of this glass, which learned potentials quenched from the melt and DFT then relaxed. One cell's values scatter about the glass's. Springs kept the hot anions from pairing. So fast a quench leaves more disorder than a real glass has, and the composition may really crystallise or unmix. VASP then calculated the cells in r²SCAN+rVV10 at one k-point, without spin. A cell counts as relaxed if no force is over 0.15 eV/Å. A learned potential proposes how the ions follow a strain or a field, and directions in which it slides are pinned. That can leave one cell's modulus a fifth too high. The moduli are Voigt's averages, an upper bound. Neighbours are counted within 1.32 times the cation's usual distance to its three nearest anions, and their means are over the cations. The mean bond length averages each kind of bond's median. The formation energy is from the elements' crystals and molecules, whose runs had their own cutoff and k-meshes, with no correction. The electrons' responses are plain r²SCAN's. The spectrum is of independent electrons on a finer mesh, with the empty bands raised by HSE06's shift. Tauc's line is fitted where α is 30,000 to 200,000 per cm, and no gap is given where it ends well below the cells' lowest transitions. The index is at 633 nm, from ε∞ in a finite field, with that spectrum's dispersion.", "check_against_measurements": {"summary": "Against measurements on dense films and bulk glasses of oxides and oxynitrides, this method's mean error, and its root-mean-square error in a change, were: density 1% low and 5% (45 cases); Young's modulus 18% low and 21% (29 cases); index 1% high and 3% (34 cases); dielectric constant κ 3% low and 37% (76 cases); Tauc gap 13% low and 23% (31 cases, and 1 with no value). Over amorphous materials of all sorts, they were 1% high and 2% for 50 bond lengths, and 1% high and 13% for 53 coordination numbers. No formation energy or thermal conductivity was compared.", "properties": {"density": {"bar": "met", "least_change_taken_as_resolved": "12%"}, "Young's modulus": {"bar": "missed, with an error in a change of 21% (23% among films), against a bar of 11% and 64% for predicting no change", "least_change_taken_as_resolved": "26%"}, "refractive index": {"bar": "missed, with an error in a change of 4.1% among films, against a bar of 3.5% and 19% for predicting no change", "least_change_taken_as_resolved": "7%"}, "dielectric constant κ": {"bar": "missed, with an error in a change of 37% (45% among films), against a bar of 15% and 90% for predicting no change", "least_change_taken_as_resolved": "57%"}, "Tauc gap": {"bar": "missed, with an error in a change of 23%, against a bar of 9% and 39% for predicting no change", "least_change_taken_as_resolved": "26%"}, "mean bond length": {"bar": "missed, with an error in a change of 2.7% among films, against a bar of 2% and 22% for predicting no change", "least_change_taken_as_resolved": "4%"}, "mean coordination number": {"bar": "missed, with an error in a change of 13% (15% among films), against a bar of 10% and 69% for predicting no change", "least_change_taken_as_resolved": "17%"}}}, "atoms_in_the_cell": {"Hf": 7, "Nb": 5, "O": 69, "Ta": 17}, "density_g_per_cm3": 7.139, "youngs_modulus_gpa": 95.49, "mean_coordination": 5.655, "mean_bond_length_angstrom": 1.977, "formation_energy_ev_per_atom": -3.136, "static_dielectric_constant": 16.084, "refractive_index": 2.076, "tauc_gap_ev": 4.788, "bulk_modulus_gpa": 66.016, "shear_modulus_gpa": 37.925, "electronic_dielectric_constant": 4.141, "hse06_gap_between_levels_at_gamma_ev": 4.8, "failures": [], "structure_from_the_learned_potential": {"cubic_cell_side_angstrom": 11.13, "positions_angstrom": {"Hf": [[4.565, 1.387, 5.969], [9.617, 10.277, 10.48], [8.995, 5.968, 1.972], [6.516, 4.122, 4.103], [4.128, 8.867, 10.54], [1.901, 3.403, 2.631], [0.471, 7.605, 4.74]], "Nb": [[5.303, 3.003, 1.474], [10.301, 1.781, 4.611], [7.418, 7.162, 10.606], [1.492, 10.866, 6.049], [10.087, 2.472, 0.937]], "O": [[4.387, 8.387, 3.421], [8.402, 9.367, 4.962], [5.314, 5.471, 5.247], [2.735, 1.056, 5.378], [8.144, 0.22, 9.561], [2.671, 10.245, 10.282], [0.266, 0.35, 4.57], [6.794, 4.5, 7.387], [5.221, 2.774, 4.842], [10.57, 2.872, 6.343], [1.338, 7.885, 2.843], [8.159, 5.61, 0.08], [3.05, 9.889, 6.794], [0.377, 5.631, 5.058], [7.071, 2.783, 2.567], [9.689, 4.053, 1.805], [5.072, 7.898, 6.558], [5.191, 3.45, 10.823], [5.496, 4.622, 2.416], [1.419, 5.034, 1.634], [9.33, 1.582, 3.036], [2.996, 4.683, 3.73], [1.14, 6.102, 7.636], [0.161, 10.03, 0.434], [3.433, 7.539, 9.244], [2.56, 9.783, 4.275], [3.988, 2.318, 7.647], [10.077, 9.416, 8.681], [0.469, 2.988, 3.916], [2.577, 1.708, 10.294], [5.592, 9.623, 9.41], [0.6, 9.221, 5.88], [10.14, 2.985, 10.353], [6.668, 7.973, 3.906], [8.157, 3.314, 5.179], [5.637, 7.705, 0.333], [7.475, 6.985, 6.45], [7.563, 9.697, 7.427], [2.252, 10.908, 1.81], [8.335, 8.809, 10.813], [5.992, 1.157, 1.183], [9.846, 7.322, 3.582], [6.127, 6.665, 9.087], [2.271, 4.113, 6.192], [3.203, 4.369, 9.544], [8.594, 7.113, 8.933], [11.104, 0.721, 9.919], [3.974, 5.668, 7.394], [5.4, 1.233, 9.543], [8.917, 2.382, 8.191], [9.861, 7.595, 6.136], [7.155, 10.046, 2.051], [3.579, 2.533, 1.995], [9.681, 5.089, 7.156], [2.683, 8.005, 0.834], [5.26, 10.464, 5.356], [2.665, 7.185, 5.271], [7.97, 5.646, 3.817], [4.513, 9.647, 1.376], [7.03, 0.569, 4.04], [8.938, 0.823, 0.782], [6.394, 0.826, 7.018], [9.014, 0.76, 5.855], [0.766, 2.015, 1.26], [0.735, 3.508, 8.414], [0.62, 0.727, 7.4], [10.466, 6.964, 1.048], [1.332, 6.333, 10.368], [7.563, 7.368, 1.65]], "Ta": [[8.974, 8.347, 7.654], [7.521, 0.844, 2.218], [7.52, 10.857, 5.652], [1.151, 6.761, 1.058], [1.518, 0.201, 0.08], [5.831, 6.251, 7.325], [3.969, 2.589, 9.493], [8.265, 7.4, 4.729], [6.529, 11.101, 8.783], [2.849, 9.234, 2.462], [0.465, 4.592, 6.606], [2.51, 5.981, 8.914], [8.456, 3.742, 6.965], [4.065, 9.006, 5.455], [6.073, 8.545, 2.162], [3.393, 5.431, 5.362], [10.792, 2.047, 8.519]]}}, "structure_relaxed_by_dft": {"cubic_cell_side_angstrom": 11.109, "positions_angstrom": {"Hf": [[4.492, 1.396, 6.004], [9.607, 10.263, 10.41], [8.982, 5.981, 1.921], [6.541, 4.091, 4.109], [4.093, 8.838, 10.51], [1.869, 3.364, 2.683], [0.493, 7.583, 4.748]], "Nb": [[5.25, 2.946, 1.522], [10.163, 1.81, 4.613], [7.412, 7.166, 10.508], [1.436, 10.854, 6.057], [10.083, 2.489, 0.929]], "O": [[4.45, 8.386, 3.446], [8.556, 9.3, 5.427], [5.29, 5.452, 5.188], [2.679, 1.044, 5.338], [8.087, 0.24, 9.593], [2.656, 10.236, 10.285], [0.127, 0.344, 4.668], [6.785, 4.425, 7.244], [5.277, 2.716, 4.866], [10.539, 2.824, 6.392], [1.369, 7.81, 2.834], [8.224, 5.643, 11.099], [3.046, 9.915, 6.813], [0.434, 5.598, 4.99], [7.02, 2.696, 2.613], [9.616, 4.047, 1.813], [5.067, 7.873, 6.53], [5.13, 3.427, 10.865], [5.527, 4.586, 2.43], [1.382, 4.953, 1.615], [9.296, 1.566, 2.986], [2.986, 4.687, 3.695], [1.132, 6.09, 7.554], [0.135, 9.988, 0.441], [3.42, 7.542, 9.17], [2.511, 9.708, 4.298], [3.91, 2.348, 7.655], [10.03, 9.51, 8.562], [0.418, 2.978, 3.976], [2.503, 1.732, 10.326], [5.584, 9.594, 9.441], [0.587, 9.176, 5.951], [10.217, 3.056, 10.336], [6.868, 8.302, 3.88], [8.29, 3.328, 5.068], [5.638, 7.71, 0.289], [7.443, 6.929, 6.37], [7.421, 9.734, 7.488], [2.228, 10.83, 1.852], [8.404, 8.747, 10.796], [5.945, 1.135, 1.153], [9.859, 7.341, 3.527], [6.114, 6.56, 9.035], [2.276, 4.06, 6.138], [3.213, 4.406, 9.55], [8.494, 7.279, 8.78], [11.088, 0.741, 9.947], [3.958, 5.635, 7.342], [5.308, 1.235, 9.545], [8.918, 2.364, 8.243], [9.894, 7.427, 6.079], [7.19, 10.021, 1.754], [3.54, 2.463, 2.087], [9.657, 5.039, 7.144], [2.719, 7.942, 0.84], [5.238, 10.494, 5.367], [2.677, 7.213, 5.277], [7.923, 5.685, 3.781], [4.504, 9.627, 1.372], [7.111, 0.273, 3.91], [8.953, 0.865, 0.721], [6.331, 0.867, 7.033], [8.818, 0.855, 5.861], [0.759, 1.993, 1.322], [0.806, 3.539, 8.374], [0.638, 0.726, 7.448], [10.473, 6.949, 1.029], [1.333, 6.326, 10.325], [7.503, 7.307, 1.632]], "Ta": [[8.965, 8.459, 7.467], [7.521, 0.81, 2.135], [7.394, 10.813, 5.687], [1.174, 6.704, 1.054], [1.497, 0.19, 0.132], [5.842, 6.192, 7.257], [3.904, 2.595, 9.511], [8.306, 7.391, 4.693], [6.48, 11.09, 8.806], [2.87, 9.162, 2.478], [0.477, 4.552, 6.556], [2.496, 5.979, 8.859], [8.482, 3.661, 6.924], [4.032, 9.001, 5.479], [6.09, 8.575, 2.107], [3.373, 5.433, 5.336], [10.804, 2.09, 8.55]]}}, "run_times": ["melt and quench on the learned potential PET-MAD-S 1.6 (with VASP's single points, to correct its pressure), 6 runs (98 atoms): 7,192 to 8,158 s each on 4 vCPUs (AMD EPYC).", "r²SCAN+rVV10 relaxation in VASP, 6 runs (98 atoms): 455 to 1,775 s each on 16 vCPUs (AMD EPYC, Intel Xeon).", "r²SCAN response to a field in VASP, 4 runs (98 atoms): 1,012 to 2,975 s each on 16 vCPUs (AMD EPYC, Intel Xeon).", "r²SCAN+rVV10 force constants in VASP, 4 runs (98 atoms): 983 to 1,577 s each on 16 vCPUs (AMD EPYC).", "r²SCAN+rVV10 elastic constants in VASP, 6 runs (98 atoms): 783 to 1,620 s each on 16 vCPUs (AMD EPYC, Intel Xeon).", "HSE06 levels in VASP, 4 runs (98 atoms): 162 to 428 s each on 16 vCPUs (AMD EPYC, Intel Xeon).", "r²SCAN optical spectrum in VASP, 4 runs (98 atoms): 898 to 1,053 s each on 16 vCPUs (AMD EPYC)."]}